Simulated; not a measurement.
{"formula": "Pd4Cu", "space_group": "I4/mmm", "property": "relaxed structure and formation energy", "method": {"name": "r²SCAN", "program": "dft", "known_error": "On alloys and other crystals with few anions or none in our tests, it missed measured formation enthalpies by 0.05 eV per atom and volumes by 1.5% on average. Its competing phases and elements may have used one too. Put on one zero, their energies agreed within 0.13 meV per atom in nine of ten, but about one magnetic run in fifty ended in another state."}, "notes": ["A learned potential took the relaxation's first steps, and DFT finished it. No distortion of lower symmetry was looked for, except any that an order of spins or orbitals brings, so the crystal may be unstable against one.", "The hull is built from a list of measured and predicted phases of these elements, in the same method. Most of those were relaxed by a learned potential and then loosely by DFT, which in a few left the potential's cell as it was.", "In our tests the cohesive energies of 22 transition metals missed by 0.4 eV per atom on average, and a compound carries its elements' errors in proportion.", "The states at the Fermi level are averaged over about 0.1 eV.", "A label such as Pd1 counts that element's sites, in the structure's order.", "The formation energy is relative to fcc Pd (ferromagnetic in r²SCAN, unlike the real metal; the moments lower it by about 10 meV per atom) and fcc Cu.", "Our list of phases has no other structure of this formula, so none was compared."], "caution": "Some of these results are doubtful; see the notes after them.", "structure": {"cell": {"a": 2.758, "c": 18.775}, "sites": [["Pd", "4e", 0, 0, 0.1978], ["Pd", "4e", 0, 0, 0.4077], ["Cu", "2a", 0, 0, 0]], "relaxed_in": "r²SCAN", "before_relaxation": {"source": "a calculated one from the Alexandria database", "space_group": "I4/mmm", "cell": {"a": 2.773, "c": 19.21}, "sites": [["Pd", "4e", 0, 0, 0.1977], ["Pd", "4e", 0, 0, 0.4073], ["Cu", "2a", 0, 0, 0]]}}, "values": {"formation_energy_eV_per_atom": -0.045, "energy_above_hull_meV_per_atom": 4, "cohesive_energy_eV_per_atom": 4.1, "band_gap_eV": 0.0, "states_at_fermi_level_per_eV_per_atom": 1.29, "unenhanced_sommerfeld_coefficient_mJ_per_K2_per_mol_of_atoms": 3.03, "density_g_per_cm3": 11.38, "volume_Å3_per_atom": 14.28, "magnetic_order": "ferromagnetic", "kind_of_order_is_decided_in_this_method": false, "net_moment_μB_per_formula_unit": 1.07, "dimensions_of_bonding": 3, "is_polar": false, "nearest_neighbours_Å": {"Pd–Cu": 2.61, "Pd–Pd": 2.76}, "neighbours": {"Pd1": "12 Pd (4 at 2.76, 4 at 2.77 and 4 at 2.78 Å) [cuboctahedron]", "Pd2": "4 Cu at 2.61 Å and 8 Pd (4 at 2.76 and 4 at 2.78 Å) [cuboctahedron]", "Cu": "8 Pd at 2.61 Å and 4 Cu at 2.76 Å [cuboctahedron]"}, "lowest_mixture_of_other_formulas": [{"formula": "Pd", "share_of_atoms": 0.6}, {"formula": "PdCu", "space_group": "Pm-3m", "share_of_atoms": 0.4, "formation_energy_eV_per_atom": -0.124, "structure_is_from": "the Materials Project"}], "energy_above_that_mixture_meV_per_atom": 4}, "notes_on_the_results": {"notes": ["The relaxed crystal is itself among the listed phases, one from Alexandria.", "The magnetic order is undecided, since the lowest states are too close to rank with confidence. DFT often gives a metal weak moments that the real one lacks, so this one's may not be real."]}, "run_times": {"relaxation_and_ground_state": ["The learned potential PET-MAD, first guess at the structure, which DFT may not use (5 atoms): 9 s on 4 vCPUs (Intel Xeon).", "r²SCAN single point, 11 runs: from 6 s (5 atoms, 144 k-points, spin-polarised) to 24 s (10 atoms, 392 k-points, spin-polarised, light settings) on 4 vCPUs (AMD EPYC), summing to 2.8 min.", "r²SCAN single point (10 atoms, 800 k-points, spin-polarised): 19 s on 16 vCPUs (AMD EPYC).", "r²SCAN relaxation (5 atoms, 512 k-points, spin-polarised, 5 steps): 21 s on 4 vCPUs (AMD EPYC).", "r²SCAN relaxation (5 atoms, 1,323 k-points, spin-polarised, 5 steps): 13 s on 16 vCPUs (AMD EPYC).", "r²SCAN single point, 5 runs (spin-polarised, light settings): from 25 s (5 atoms, 675 k-points) to 2.4 min (10 atoms, 392 k-points) on 4 vCPUs (AMD EPYC), summing to 6.4 min.", "r²SCAN single point, 8 runs (10 atoms, 400 k-points, spin-polarised, light settings): 20 to 42 s each on 16 vCPUs (AMD EPYC), summing to 4.3 min.", "r²SCAN single point with band energies (5 atoms, 1,600 k-points, bands at 292 k-points, spin-polarised): 18 s on 16 vCPUs (Intel Xeon).", "Together these used 2.0 vCPU-hours."]}}